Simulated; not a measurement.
{"formula": "Ba2Cu2CoO2S2", "space_group": "I4/mmm", "property": "surface energy and band edges", "of": {"face": "(1 0 1)", "terminations": ["half a plane of Ba, with O at 0.38 Å beneath it as cut", "half a plane of Ba, with Cu at 0.60 Å beneath it as cut"]}, "method": {"name": "r²SCAN on a slab, with HSE06 for the band edges that are marked so", "program": "dft", "known_error": "Magnets with a gap are untested, and on ten faces of other crystals ionisation energies were on average 0.8 eV too low in r²SCAN and 0.4 eV off in HSE06, and up to 1.7 and 1.1 too low."}, "notes": ["The slab was started in the crystal's magnetic order, and no other was tried at the face.", "The moments are sizes, for each element's outermost atoms, however deep those lie. Each is within a sphere whose radius is about 0.4 of its atom's shortest bond, so a change in that bond at the face changes the value by that alone.", "The cut leaves half of one plane on each side, and a face that ends in a whole plane can have very different values.", "The slab's two sides differ, so its energy and stress are their means, and any pair of numbers is in the order of the terminations.", "The slab's atoms weren't shaken in DFT, so any distortion that orders the orbitals at the face may have been missed. In our tests with a U on six faces whose ions have a choice of orbitals, shaking lowered two surface energies, by 12 and 23%.", "The slab is bare and stoichiometric. A learned potential (PET-OMat) chose its cut and starting positions, from which r²SCAN relaxed it, with its middle held. A reconstruction may have been missed.", "The remaining notes are on the crystal's structure and ground state.", "r²SCAN can choose the wrong magnetic order, or give one to a crystal that really has none.", "r²SCAN puts the magnetic metals Cr, Fe and Co too low in energy beside many of their compounds, so this crystal's energy above the hull may be too high."], "caution": "Some of these results are doubtful; see the notes after them.", "structure": {"cell": {"a": 4.006, "c": 19.366}, "sites": [["Ba", "4e", 0, 0, 0.4036], ["Cu", "4d", 0, 0.5, 0.25], ["Co", "2a", 0, 0, 0], ["O", "4c", 0, 0.5, 0], ["S", "4e", 0, 0, 0.1812]], "relaxed_in": "r²SCAN", "starting_structure": "a calculated one from the Materials Project", "slab": {"atoms": 90, "thickness_A": 19.6, "surface_cell": {"a": 8.01, "b": 10.1, "gamma": 101.7}}}, "values": {"mean_surface_energy_J_per_m2": 0.77, "ionisation_energy_eV": [1.97, 3.55], "electron_affinity_eV": [1.05, 2.62], "ionisation_energy_hse06_eV": [2.58, 4.09], "electron_affinity_hse06_eV": [0.22, 1.73], "mean_tensile_surface_stress_averaged_over_directions_N_per_m": 0.1, "outer_atoms_move_out_from_slab_middle_A": [{"Ba": -0.16}, {"Ba": -0.11}], "moment_within_spheres_of_topmost_atoms_μB": [{"Co": 2.37}, {"Co": 2.16}], "their_moment_within_spheres_in_the_crystal_μB": [{"Co": 2.38}, {"Co": 2.38}]}, "ground_state": {"method": "r²SCAN", "program": "dft", "energy_above_hull_meV_per_atom": 90, "magnetic_order": "antiferromagnetic"}, "notes_on_the_results": {"notes": ["The surface stress isn't converged with thickness: a thinner slab gives 0.3 N/m.", "The cut breaks 10.1 Ba–S (3.25 to 3.30 Å), 7.6 Ba–O (2.74 Å), 5.0 Cu–S (2.41 Å) and 2.5 Co–O (2.00 Å) bonds per nm², besides 5.0 Cu–Cu (2.81 to 2.86 Å) contacts, for the two new faces together.", "Another cut of this face gives 0.75 J/m², as the mean of its two sides.", "Another cut of this face gives 0.85 J/m².", "The remaining notes are on the crystal's structure and ground state.", "In its magnetic order, a distortion strains the crystal by up to 0.9%, which is averaged out in the structure that is given.", "Without a U, the gap in r²SCAN of a compound with moments on an open d shell can be several times too narrow."]}, "run_times": {"this_property": ["The learned potential PET-OMat, first guess at the structure, which DFT may not use (18 atoms): 12 s on 4 vCPUs (AMD EPYC).", "The learned potential PET-OMat, screening and relaxations of candidate slabs, 4 runs: from 49 s (at most 96 atoms, 1 face) to 3.2 min (at most 96 atoms, 10 faces) on 16 vCPUs, summing to 8.2 min.", "r²SCAN relaxation in a fixed cell, 10 runs (spin-polarised, cell with vacuum): from 44 s (54 atoms, 16 k-points, 2 steps) to 17 min (90 atoms, 9 k-points, 6 steps) on 16 vCPUs, summing to 62 min.", "r²SCAN single point, 20 runs (spin-polarised): from 14 s (18 atoms, 100 k-points) to 14 min (90 atoms, 12 k-points, cell with vacuum) on 16 vCPUs, summing to 71 min.", "r²SCAN single point with band energies, 5 runs (spin-polarised, cell with vacuum): from 3.6 min (54 atoms, 25 k-points, bands at 28 k-points) to 22 min (90 atoms, 12 k-points, bands at 17 k-points) on 16 vCPUs, summing to 60 min.", "r²SCAN single point with band energies, 2 runs (18 atoms, bands at 1 k-point, spin-polarised): 12 s (24 k-points) and 19 s (75 k-points) on 4 vCPUs (AMD EPYC).", "HSE06 single point with band energies (18 atoms, 24 k-points, bands at 2 k-points, spin-polarised): 65 s on 16 vCPUs (AMD EPYC).", "HSE06 single point, 5 runs (spin-polarised, cell with vacuum): from 5.5 min (54 atoms, 4 k-points) to 8.6 min (72 atoms, 4 k-points) on 16 vCPUs, summing to 33 min.", "Together these used 63 vCPU-hours.", "These runs were for 5 cuts of its faces together."]}}